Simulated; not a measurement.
{"material": "amorphous Ta₅₁Si₂₉La₁₅Hf₅ oxide", "family": "amorphous high-κ oxides", "design": {"base": "Ta", "second": "Si", "second_percent": 29, "third": "Hf", "third_percent": 5, "fourth": "La", "fourth_percent": 15, "nitrogen": 0}, "nominal_atomic_percent": {"Hf": 1.57, "La": 4.72, "O": 68.55, "Si": 9.12, "Ta": 16.04}, "method": "One cell of this glass, which learned potentials quenched from the melt and DFT then relaxed. One cell's values scatter about the glass's. Springs kept the hot anions from pairing. So fast a quench leaves more disorder than a real glass has, and the composition may really crystallise or unmix. VASP then calculated the cells in r²SCAN+rVV10 at one k-point, without spin. A cell counts as relaxed if no force is over 0.15 eV/Å. A learned potential proposes how the ions follow a strain or a field, and directions in which it slides are pinned. That can leave one cell's modulus a fifth too high. The moduli are Voigt's averages, an upper bound. Neighbours are counted within 1.32 times the cation's usual distance to its three nearest anions, and their means are over the cations. The mean bond length averages each kind of bond's median. The formation energy is from the elements' crystals and molecules, whose runs had their own cutoff and k-meshes, with no correction. The electrons' responses are plain r²SCAN's. The spectrum is of independent electrons on a finer mesh, with the empty bands raised by HSE06's shift. Tauc's line is fitted where α is 30,000 to 200,000 per cm, and no gap is given where it ends well below the cells' lowest transitions. The index is at 633 nm, from ε∞ in a finite field, with that spectrum's dispersion.", "check_against_measurements": {"summary": "Against measurements on dense films and bulk glasses of oxides and oxynitrides, this method's mean error, and its root-mean-square error in a change, were: density 1% low and 5% (45 cases); Young's modulus 18% low and 21% (29 cases); index 1% high and 3% (34 cases); dielectric constant κ 3% low and 37% (76 cases); Tauc gap 13% low and 23% (31 cases, and 1 with no value). Over amorphous materials of all sorts, they were 1% high and 2% for 50 bond lengths, and 1% high and 13% for 53 coordination numbers. No formation energy or thermal conductivity was compared.", "properties": {"density": {"bar": "met", "least_change_taken_as_resolved": "12%"}, "Young's modulus": {"bar": "missed, with an error in a change of 21% (23% among films), against a bar of 11% and 64% for predicting no change", "least_change_taken_as_resolved": "26%"}, "refractive index": {"bar": "missed, with an error in a change of 4.1% among films, against a bar of 3.5% and 19% for predicting no change", "least_change_taken_as_resolved": "7%"}, "dielectric constant κ": {"bar": "missed, with an error in a change of 37% (45% among films), against a bar of 15% and 90% for predicting no change", "least_change_taken_as_resolved": "57%"}, "Tauc gap": {"bar": "missed, with an error in a change of 23%, against a bar of 9% and 39% for predicting no change", "least_change_taken_as_resolved": "26%"}, "mean bond length": {"bar": "missed, with an error in a change of 2.7% among films, against a bar of 2% and 22% for predicting no change", "least_change_taken_as_resolved": "4%"}, "mean coordination number": {"bar": "missed, with an error in a change of 13% (15% among films), against a bar of 10% and 69% for predicting no change", "least_change_taken_as_resolved": "17%"}}}, "atoms_in_the_cell": {"Hf": 1, "La": 5, "O": 70, "Si": 9, "Ta": 17}, "density_g_per_cm3": 6.07, "youngs_modulus_gpa": 86.681, "mean_coordination": 5.5, "mean_bond_length_angstrom": 2.011, "formation_energy_ev_per_atom": -3.152, "static_dielectric_constant": 13.467, "refractive_index": 1.924, "tauc_gap_ev": 5.054, "bulk_modulus_gpa": 71.116, "shear_modulus_gpa": 33.42, "electronic_dielectric_constant": 3.584, "hse06_gap_between_levels_at_gamma_ev": 4.91, "failures": [], "structure_from_the_learned_potential": {"cubic_cell_side_angstrom": 11.372, "positions_angstrom": {"Hf": [[7.382, 10.574, 7.354]], "La": [[1.543, 2.587, 5.707], [7.915, 7.3, 5.471], [3.273, 10.239, 10.565], [8.58, 1.179, 2.485], [2.891, 10.663, 6.17]], "O": [[6.705, 10.646, 2.298], [1.861, 10.362, 8.732], [1.63, 6.182, 10.815], [6.553, 8.691, 7.162], [4.699, 4.672, 2.056], [4.002, 2.829, 0.166], [10.555, 8.81, 4.45], [0.68, 2.694, 0.394], [3.442, 6.465, 8.344], [5.312, 4.231, 4.618], [4.738, 4.243, 9.737], [5.955, 6.46, 3.46], [6.402, 2.938, 6.478], [5.347, 11.061, 6.927], [2.415, 3.857, 9.53], [5.716, 6.451, 6.084], [0.15, 9.796, 6.72], [0.032, 6.305, 8.497], [3.707, 8.278, 6.528], [0.026, 1.074, 9.738], [8.229, 0.906, 0.295], [2.212, 3.413, 2.587], [5.42, 0.213, 11.075], [8.735, 9.286, 0.168], [9.454, 10.317, 2.507], [6.752, 5.405, 0.36], [2.567, 1.423, 10.207], [3.51, 6.208, 4.747], [9.672, 0.422, 7.544], [2.568, 8.736, 4.353], [4.54, 10.944, 4.218], [10.409, 9.902, 9.459], [1.348, 7.041, 5.955], [8.49, 4.999, 9.422], [10.168, 0.004, 5.021], [10.344, 6.844, 10.85], [3.729, 1.693, 6.197], [6.901, 1.041, 8.371], [4.631, 8.854, 9.173], [5.476, 1.826, 2.479], [0.156, 3.67, 4.079], [10.192, 5.686, 4.906], [4.003, 7.488, 2.18], [3.641, 10.037, 1.702], [0.027, 5.176, 1.406], [1.77, 0.491, 4.376], [6.45, 8.013, 1.118], [7.759, 0.572, 5.845], [9.414, 6.548, 7.154], [7.896, 4.818, 5.277], [1.06, 0.912, 7.082], [4.482, 1.953, 8.829], [0.466, 4.328, 6.763], [11.239, 1.446, 2.536], [7.676, 2.798, 4.035], [1.709, 8.521, 0.563], [8.575, 8.065, 9.228], [9.773, 2.493, 5.685], [4.321, 6.368, 11.255], [8.126, 8.136, 3.285], [6.863, 2.872, 10.314], [1.38, 6.96, 2.532], [3.149, 1.073, 2.197], [10.512, 8.036, 1.819], [1.285, 0.115, 0.537], [7.792, 10.508, 9.452], [6.138, 6.29, 8.893], [9.625, 3.508, 2.554], [8.869, 9.447, 6.327], [0.761, 9.885, 2.706]], "Si": [[8.954, 9.473, 9.967], [10.305, 9.86, 5.681], [10.598, 9.221, 2.877], [2.799, 7.508, 5.423], [9.315, 0.968, 6.065], [1.081, 1.386, 10.895], [3.573, 2.768, 9.917], [5.099, 5.858, 4.711], [6.765, 3.645, 5.076]], "Ta": [[9.558, 3.942, 4.424], [0.413, 6.959, 0.732], [2.461, 8.438, 2.379], [6.942, 0.942, 10.336], [3.175, 5.607, 9.922], [5.418, 6.424, 1.49], [3.997, 2.968, 1.968], [5.119, 7.633, 7.904], [6.629, 4.765, 10.024], [4.844, 11.307, 2.53], [1.348, 0.354, 2.561], [0.169, 11.11, 8.337], [11.276, 6.016, 6.593], [0.298, 3.512, 2.115], [9.598, 6.489, 9.136], [7.792, 9.136, 1.815], [5.31, 1.564, 7.199]]}}, "structure_relaxed_by_dft": {"cubic_cell_side_angstrom": 11.334, "positions_angstrom": {"Hf": [[7.321, 10.434, 7.488]], "La": [[1.784, 2.668, 5.606], [7.852, 7.297, 5.454], [3.135, 10.133, 10.506], [8.635, 1.115, 2.53], [2.993, 10.678, 6.068]], "O": [[6.666, 10.572, 2.226], [1.84, 10.37, 8.635], [1.602, 5.974, 10.812], [6.551, 8.57, 7.216], [4.507, 4.818, 2.1], [3.922, 3.014, 0.13], [10.452, 8.863, 4.475], [0.799, 2.718, 0.408], [3.383, 6.414, 8.29], [5.257, 4.202, 4.568], [4.746, 4.176, 9.574], [5.874, 6.492, 3.434], [6.417, 3.089, 6.548], [5.34, 10.917, 6.996], [2.435, 3.746, 9.335], [5.665, 6.396, 6.075], [0.058, 9.944, 6.629], [0.042, 6.22, 8.474], [3.708, 8.273, 6.515], [0.101, 1.262, 9.589], [8.219, 0.815, 0.332], [2.187, 3.43, 2.737], [5.33, 0.159, 11.285], [8.899, 9.176, 0.207], [9.464, 10.24, 2.465], [6.692, 5.297, 0.412], [2.658, 1.374, 10.211], [3.452, 6.185, 4.745], [9.575, 0.465, 7.559], [2.603, 8.71, 4.304], [4.595, 10.99, 4.061], [10.414, 10.026, 9.427], [1.312, 7.137, 5.955], [8.447, 4.92, 9.407], [9.811, 0.149, 4.988], [10.31, 6.748, 10.836], [3.93, 1.656, 6.092], [6.903, 0.979, 8.494], [4.589, 8.789, 9.189], [5.44, 1.9, 2.406], [0.079, 3.432, 4.148], [10.212, 5.625, 4.869], [4.164, 7.815, 1.974], [3.258, 10.224, 1.779], [11.289, 5.078, 1.517], [1.834, 0.504, 4.261], [6.582, 7.896, 0.965], [7.476, 0.695, 6.066], [9.377, 6.478, 7.115], [7.822, 4.875, 5.117], [1.132, 1.006, 6.967], [4.531, 1.856, 8.743], [0.626, 4.355, 6.654], [11.262, 1.335, 2.438], [7.624, 2.719, 4.085], [1.644, 8.412, 0.53], [8.694, 8.075, 9.151], [9.527, 2.627, 5.877], [4.275, 6.272, 11.187], [8.077, 8.126, 3.279], [6.769, 2.792, 10.413], [1.601, 6.758, 2.464], [3.134, 1.204, 2.032], [10.546, 7.844, 1.949], [1.185, 0.086, 0.417], [7.715, 10.381, 9.564], [6.108, 6.261, 8.93], [9.58, 3.402, 2.565], [8.738, 9.484, 6.304], [0.772, 9.764, 2.689]], "Si": [[9.024, 9.454, 9.976], [10.142, 9.967, 5.634], [10.576, 9.133, 2.878], [2.784, 7.517, 5.412], [9.07, 1.094, 6.165], [1.124, 1.425, 10.809], [3.633, 2.716, 9.811], [5.047, 5.839, 4.683], [6.721, 3.657, 5.067]], "Ta": [[9.495, 3.899, 4.432], [0.414, 6.79, 0.757], [2.448, 8.378, 2.336], [6.853, 0.875, 10.438], [3.14, 5.487, 9.841], [5.387, 6.441, 1.445], [3.949, 3.059, 1.949], [5.074, 7.557, 7.921], [6.613, 4.693, 10.017], [4.827, 0.021, 2.344], [1.463, 0.243, 2.44], [0.187, 11.21, 8.229], [11.265, 6.0, 6.542], [0.305, 3.382, 2.164], [9.579, 6.415, 9.101], [7.791, 9.082, 1.768], [5.492, 1.507, 7.139]]}}, "run_times": ["melt and quench on the learned potential PET-MAD-S 1.6 (with VASP's single points, to correct its pressure), 6 runs (98 to 102 atoms): 4,115 to 10,899 s each on 4 vCPUs (AMD EPYC, Intel Xeon).", "r²SCAN+rVV10 relaxation in VASP, 6 runs (98 to 102 atoms): 967 to 5,225 s each on 16 vCPUs (AMD EPYC).", "r²SCAN response to a field in VASP, 4 runs (99 to 102 atoms): 1,750 to 3,023 s each on 16 vCPUs (AMD EPYC, Intel Xeon).", "r²SCAN response to a field in VASP (again, by damped steps, as the Born charges had missed their sum rule), 3 runs (99 to 101 atoms): 2,277 to 6,502 s each on 16 vCPUs (AMD EPYC, Intel Xeon).", "r²SCAN+rVV10 force constants in VASP, 4 runs (99 to 102 atoms): 816 to 1,324 s each on 16 vCPUs (AMD EPYC, Intel Xeon).", "r²SCAN+rVV10 elastic constants in VASP, 6 runs (98 to 102 atoms): 1,120 to 1,623 s each on 16 vCPUs (AMD EPYC, Intel Xeon).", "HSE06 levels in VASP, 4 runs (99 to 102 atoms): 358 to 509 s each on 16 vCPUs (AMD EPYC).", "r²SCAN optical spectrum in VASP, 4 runs (99 to 102 atoms): 691 to 985 s each on 16 vCPUs (AMD EPYC)."]}